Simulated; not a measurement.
{"property": "adsorption energy", "adsorbate": "CoCp(CO)2", "adsorbate_name": "dicarbonyl(cyclopentadienyl)cobalt", "adsorbate_formula": "C7H5CoO2", "surface": "bare Cu(111)", "series": ["Adsorption of compounds of Co on bare Cu(111), changing the ligands", "Adsorption of CoCp(CO)2 on the close-packed faces of bare metals, changing the metal", "Adsorption of CoCp(CO)2 on the metals, nitrides and oxides that meet in selective deposition, changing the surface"], "definition": "The energy of the slab with one adsorbate, less those of the relaxed clean slab and the free adsorbate, so that a negative one means binding. It has no zero-point, thermal or spin–orbit term.", "method": "Plane-wave PAW DFT, with a dipole correction and Gaussian smearing of 0.2 eV, extrapolated to none. r²SCAN+rVV10 relaxed the slabs at a cutoff of 570 eV with a shifted 2×2 mesh, and their energies are single points with a shifted 4×4 mesh. rev-vdW-DF2 and vdW-DF2 each relaxed the lowest structure and its references again, with no search of its own (so a looser form may be lower in it) and with the slab scaled to its own lattice, at 510 eV (570 for vdW-DF2). The free adsorbate is in a box, at Γ with 0.01 eV of smearing, relaxed from a conformer that the learned potential OrbMol chose. The DFT code's cutoffs are the middle of a smooth edge, and its single points have its search for lower electronic states. The slab's runs have no spin, and that with the adsorbate was tested for a magnetic state.", "slab": "The slab was cut from the bulk crystal, with 4 atomic layers. The lowest 2 are held at the bulk's places. Its cell has 64 Cu, and one adsorbate on one side, which is 1.14 per nm².", "search": "The learned potential PET-MAD with D3 and another learned potential proposed poses from 240 starts and 48 further moves. DFT took a few steps in 14 trials, and went on to relax 5. The search was for the whole molecule, and didn't look for its reactions, whose products may lie much lower. A further search with PET-MAD, from 80 more starts, let the molecule's ligands slip on its metal, and DFT's trials include its best whole poses. Starts were put in contact, so a barrier may lie between the gas and a structure here.", "known_errors": "Against 16 measured energies of NH₃ and small organic molecules on Cu, Ag, Au and Pt, r²SCAN+rVV10 failed our check. It missed them by 0.22 eV on average (31% of their mean), always binding too strongly, and changes between like cases by 0.22 eV (42%). The other methods' errors in the energies were 11% in rev-vdW-DF2, 34% in vdW-DF2 and 55% in RPBE (4 cases). None of those adsorbates had Co. Against the RPA on its own structures, on Cu, Ru, Mo and TiN, r²SCAN+rVV10 bound molecules more strongly by 0.42 eV on average (44%, in 38 cases), and atoms and radicals by 0.45 eV (12%, in 17). rev-vdW-DF2 did so by 21% and 13%. In 70 random cases, two searches that were at least as thorough as this one differed by over 0.05 eV in five (by up to 1.2 eV, or about 50%), and in a sixth only one of them found a minimum with the molecule whole. So a lower structure is missed in a few per cent or more. In 25 cases, 1.3 to 2 times the area moved the energy by 0.02 eV on average (1%), and 0.19 at most. On ten metallic faces two more held layers moved CO's and O's energies by 0.06 eV on average (2%), and by 0.13 at most.", "adsorption_energy_eV": {"r²SCAN+rVV10": -1.34, "rev-vdW-DF2": -0.97, "vdW-DF2": -0.51}, "agreement": "The 3 functionals agree on the sign. They span 0.83 eV, or 62% of r²SCAN+rVV10's value.", "log10_of_the_desorption_rate_per_s": {"about": "Only an estimate, which takes the binding energy for the barrier. Its prefactor of 1e16 per second is assumed, and could be off by two or three powers of ten. Each 0.1 eV of error in the energy is about another, and r²SCAN+rVV10 mostly binds too strongly, so the true rate is probably higher, and may lie outside the range. A reaction may come first.", "150 °C": {"r²SCAN+rVV10": 0, "range_over_the_functionals": [0, 10]}, "300 °C": {"r²SCAN+rVV10": 4, "range_over_the_functionals": [4, 12]}}, "in_r²SCAN+rVV10": {"geometry": {"about": "A bond here is a distance within 0.4 Å of the sum of two covalent radii, or 0.3 Å with H.", "binding": "2 of its C are each bonded to 1 Cu of the surface; its Co is bonded to 1 Cu of the surface.", "bonds_to_the_surface": {"adsorbate C (which had bonds to 1 Co and 1 O) to surface Cu": {"ang": [2.0, 2.03], "bond_index_ICOBI": [0.31, 0.3]}, "adsorbate Co (which had bonds to 7 C) to surface Cu": {"ang": [2.69], "bond_index_ICOBI": [0.12]}}, "height_of_its_lowest_C_over_the_outermost_Cu_ang": 2.05, "its_most_changed_bonds_free_and_adsorbed_ang": {"Co–C": [[1.714, 1.826], [2.087, 2.188], [1.716, 1.811], [2.092, 2.178]], "C–O": [[1.15, 1.172], [1.15, 1.17]], "C–C": [[1.441, 1.423], [1.415, 1.427], [1.405, 1.417], [1.437, 1.425]]}, "largest_move_in_the_slab_but_for_H_ang": {"Cu": 0.15}, "shortest_distance_to_its_periodic_images_ang": 4.39}, "parts_of_the_energy_eV": {"straining_the_slab": 0.1, "straining_the_adsorbate": 1.49, "between_its_periodic_images_without_the_slab": -0.03, "joining_the_two_in_those_shapes": -2.9}, "rVV10's_term_within_the_whole_eV": -0.72, "bader_charges_e": {"net_on_the_adsorbate's_atoms": -0.23, "at_its_closest_bonds_before_and_after": {"adsorbate C (which had bonds to 1 Co and 1 O)": [0.97, 0.82], "adsorbate Co (which had bonds to 7 C)": [0.67, 0.63], "surface Cu": [-0.03, 0.08]}}, "dipole_of_the_free_adsorbate_debye": 3.1, "work_function_clean_and_covered_eV": [4.93, 3.94], "d_band_centre_of_the_clean_site_from_the_fermi_level_eV": {"Cu": -2.6}, "structure": {"about": "In Å, from the slab's nearest atom, with z along the outward normal.", "cell_ang": [[10.07, 0.0, 0.0], [-5.035, 8.721, 0.0], [0.0, 0.0, 27.0]], "adsorbate": ["Co 1.26 0.71 2.14", "C 1.35 0.95 4.18", "C 2.38 1.74 3.59", "C 1.78 2.74 2.78", "C 0.37 2.57 2.86", "C 0.11 1.46 3.72", "H 1.49 0.11 4.84", "H 3.44 1.59 3.72", "H 2.30 3.52 2.24", "H -0.37 3.18 2.36", "H -0.87 1.07 3.95", "C 2.63 -0.47 1.97", "O 3.34 -1.17 2.57", "C 0.00 -0.58 1.92", "O -0.64 -1.36 2.52"], "nearest_atoms_of_the_slab": ["Cu 0.00 0.00 0.00", "Cu 2.58 0.02 0.01", "Cu 2.55 4.38 -0.18", "Cu 1.29 2.20 -0.10", "Cu -1.24 2.20 -0.15", "Cu 0.03 4.38 -0.17", "Cu -1.24 -2.19 -0.15", "Cu 1.29 -2.20 -0.17", "Cu 3.82 -2.18 -0.15", "Cu 3.82 2.21 -0.15", "Cu 5.09 0.02 -0.15", "Cu -2.51 0.01 -0.15", "Cu -2.48 4.37 -0.14", "Cu 5.07 4.36 -0.14"]}}, "as_the_other_functionals_relaxed_it": {"rev-vdW-DF2": {"lattice_longer_by_percent": 1.3, "bond_from_its_C_to_Cu_ang": 2.03}, "vdW-DF2": {"lattice_longer_by_percent": 5.4, "binding": "No atom of it is within bonding distance of the surface, and it has no ordinary hydrogen bond.", "distance_from_its_H_to_Cu_ang": 2.81}}, "orbital_levels_from_the_vacuum_eV": {"about": "An empty level within 1.2 eV of the vacuum is left out.", "r²SCAN+rVV10": {"free_adsorbate": {"highest_filled": -5.24, "lowest_empty": -2.22}}}, "runs_below": "They are those on the slab with its adsorbate, and any that ran out of memory. The references' had like inputs, and are left out with their warnings. The first steps were stopped after six on purpose, which the DFT code can call a failure.", "run_times": ["relaxations with a learned potential, and not DFT (79 atoms): 15 s on one shared H100.", "search for poses with the learned potential PET-MAD-S 1.6.0 and D3, 2 runs (79 atoms): 835 to 1,590 s each on 16 vCPUs (AMD EPYC, Intel Xeon).", "r²SCAN+rVV10 first steps from several poses in the DFT code, 4 runs (79 atoms): 487 to 1,331 s each on 8 vCPUs (AMD EPYC, Intel Xeon).", "r²SCAN+rVV10 relaxation, 7 runs (79 atoms): 659 to 1,642 s each on 8 vCPUs (AMD EPYC, Intel Xeon).", "r²SCAN+rVV10 single point (79 atoms): 895 s on 32 vCPUs (AMD EPYC).", "r²SCAN+rVV10 single point, 4 runs (79 atoms): 245 to 351 s each on 16 vCPUs (AMD EPYC).", "rev-vdW-DF2 relaxation (79 atoms): 425 s on 8 vCPUs (AMD EPYC).", "rev-vdW-DF2 single point (79 atoms): 82 s on 16 vCPUs (AMD EPYC).", "vdW-DF2 relaxation (79 atoms): 1,171 s on 8 vCPUs (AMD EPYC).", "vdW-DF2 single point (79 atoms): 101 s on 16 vCPUs (AMD EPYC)."]}